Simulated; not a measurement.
{"formula": "CaRhIn", "space_group": "P-62m", "property": "plasma frequency and Fermi velocity", "method": {"name": "r²SCAN", "program": "The DFT code and BoltzTraP2 26.3.1", "known_error": "In our tests on 28 metals, its plasma frequencies missed the measured ones by 13% in the median and were mostly too high, most of all in the magnets Fe and FeSn, at 1.7 and 2.6 times the measured."}, "notes": ["BoltzTraP2 interpolated the bands from 231 irreducible k-points. The sums over the Fermi surface are at 300 K, without spin–orbit coupling. The plasma frequency is Drude's, unscreened. All electrons are taken to have one mean free path λ, which isn't calculated. Correlations that make electrons heavier are left out."], "caution": "The crystal's structure or ground state is in some doubt; see the notes after the results.", "structure": {"cell": {"a": 7.232, "c": 4.287}, "sites": [["Ca", "3f", 0.4127, 0, 0], ["Rh", "1a", 0, 0, 0], ["Rh", "2d", "1/3", "2/3", 0.5], ["In", "3g", 0.7483, 0, 0.5]], "relaxed_in": "r²SCAN", "starting_structure": "a calculated one from the Open Quantum Materials Database"}, "values": {"plasma_frequency_eV": 3.95, "rms_fermi_velocity_1e5_m_per_s": 5.17, "resistivity_times_mean_free_path_1e-16_ohm_m2": 17.5, "lowest_plasma_frequency_eV": 3.48, "highest_plasma_frequency_eV": 4.16, "resistivity_times_mean_free_path_along_best_axis_1e-16_ohm_m2": 16.7, "resistivity_times_mean_free_path_along_worst_axis_1e-16_ohm_m2": 19.3}, "ground_state": {"method": "r²SCAN", "program": "dft", "energy_above_hull_meV_per_atom": 27, "magnetic_order": "none"}, "notes_on_the_results": {"notes": ["The plasma frequency is 4.16 eV in the ab plane and 3.48 along c, with a root mean square of 3.95. On their own k-mesh, these sums have 0.48 states per eV and atom at the Fermi level.", "The resistivity times λ is 16.7 × 10⁻¹⁶ Ω m² in the ab plane and 19.3 along c, with a harmonic mean of 17.5.", "The remaining notes are on the crystal's structure and ground state.", "The crystal lies 27 meV per atom above another structure of this formula, one from the Materials Project in space group Pnma."]}, "run_times": {"this_property": ["r²SCAN single point with band energies, 2 runs (9 atoms, 324 k-points): 26 s (bands at 48 k-points) and 35 s (bands at 96 k-points) on 4 vCPUs (Intel Xeon).", "r²SCAN single point with band energies, 3 runs (9 atoms, 324 k-points): from 14 s (bands at 231 k-points) to 32 s (bands at 320 k-points) on 16 vCPUs (Intel Xeon), summing to 76 s.", "BoltzTraP2, band interpolation and Boltzmann transport, 3 runs (9 atoms): from 6 s (5 bands, 48 irreducible k-points) to 6 s (5 bands, 231 irreducible k-points) on 4 vCPUs (AMD EPYC), summing to 18 s.", "Together these used 26 vCPU-minutes."]}}